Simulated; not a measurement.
{"formula": "Pb2Ti3O8", "space_group": "C2/m", "property": "Seebeck coefficient against doping and temperature", "of": {"carriers": "holes"}, "method": {"name": "Boltzmann equation at a constant relaxation time, on r²SCAN's bands with spin–orbit coupling and without rVV10", "program": "The DFT code and BoltzTraP2 26.3.1"}, "notes": ["BoltzTraP2 interpolated the bands from 213 k-points that symmetry leaves distinct, and misses further points near the edges by about 1 meV.", "Each mass is that of one parabolic band with as many holes and the same conductivity or Seebeck coefficient.", "The values without an axis are for grains of all orientations side by side. In so low a symmetry the axes are the conductivity's principal ones, which are found anew at each doping and temperature.", "While one sign of carrier conducts, the coefficient depends on how the relaxation time changes with energy, and not on its length. The second set of values has scattering in proportion to the density of states, which in doped crystals missed measurements by more, nearly always falling short, and sometimes had the wrong sign.", "The highest power factor is sought among the dopings of 10¹⁷ to 10²¹ per cm³ that give the coefficient the carriers' own sign, and leave the Fermi level within 0.5 eV of the gap.", "Doping only moves the Fermi level in the static crystal's bands, which is crude at 10²¹ per cm³. Phonon drag and polarons are left out, and whether the crystal can be so doped or so heated isn't calculated.", "The remaining notes are on the crystal's structure and ground state.", "The gap in r²SCAN+rVV10 is typically 20 to 30% too narrow, by our tests."], "caution": "Some of these results are doubtful; see the notes after them.", "values": {"net_doping_per_cm3": [1e+18, 1e+19, 1e+20, 1e+21], "seebeck_coefficient_microvolt_per_K": {"300 K": [464, 269, 104, 27], "600 K": [556, 359, 175, 53], "900 K": [612, 415, 224, 80]}, "seebeck_coefficient_with_scattering_by_density_of_states_microvolt_per_K": {"300 K": [411, 220, 68, 3], "600 K": [501, 305, 125, 9], "900 K": [552, 355, 166, 19]}, "seebeck_coefficient_by_axis_microvolt_per_K": {"best conducting": {"300 K": [464, 269, 104, 26], "600 K": [556, 359, 174, 52], "900 K": [611, 414, 223, 80]}, "second": {"300 K": [464, 270, 104, 29], "600 K": [558, 361, 177, 57], "900 K": [616, 418, 228, 84]}, "third": {"300 K": [464, 269, 104, 27], "600 K": [556, 360, 175, 53], "900 K": [612, 415, 224, 79]}}, "conductivity_over_relaxation_time_1e18_per_ohm_m_s": {"300 K": [0.042, 0.42, 4.0, 29], "600 K": [0.039, 0.39, 3.8, 28], "900 K": [0.036, 0.36, 3.5, 27]}, "conductivity_over_relaxation_time_by_axis_1e18_per_ohm_m_s": {"best conducting": {"300 K": [0.082, 0.81, 7.7, 56], "600 K": [0.076, 0.76, 7.3, 54], "900 K": [0.07, 0.7, 6.7, 51]}, "second": {"300 K": [0.024, 0.24, 2.3, 18], "600 K": [0.023, 0.23, 2.2, 17], "900 K": [0.021, 0.21, 2.0, 16]}, "third": {"300 K": [0.02, 0.2, 1.9, 14], "600 K": [0.019, 0.19, 1.8, 14], "900 K": [0.017, 0.17, 1.7, 13]}}, "undoped_seebeck_coefficient_microvolt_per_K": {"900 K": 620}, "undoped_seebeck_coefficient_with_scattering_by_density_of_states_microvolt_per_K": {"900 K": 952}, "undoped_seebeck_coefficient_by_axis_microvolt_per_K": {"best conducting": {"900 K": 1008}, "second": {"900 K": -93}, "third": {"900 K": 492}}, "undoped_conductivity_over_relaxation_time_1e18_per_ohm_m_s": {"900 K": 7e-05}, "undoped_conductivity_over_relaxation_time_by_axis_1e18_per_ohm_m_s": {"best conducting": {"900 K": 0.00011}, "second": {"900 K": 5.3e-05}, "third": {"900 K": 4.4e-05}}, "undoped_carriers_of_each_sign_per_cm3": {"900 K": 1500000000000000.0}, "fermi_level_below_the_valence_band_top_eV": {"300 K": [-0.07, -0.01, 0.09, 0.38], "600 K": [-0.21, -0.08, 0.06, 0.36], "900 K": [-0.36, -0.18, 0.02, 0.34]}, "conductivity_mass_in_electron_masses": {"300 K": [0.67, 0.68, 0.71, 0.96], "600 K": [0.72, 0.72, 0.75, 1.0], "900 K": [0.78, 0.78, 0.81, 1.1]}, "seebeck_mass_in_electron_masses": {"300 K": [0.79, 0.8, 0.81, 0.89], "600 K": [0.81, 0.82, 0.83, 0.9], "900 K": [0.84, 0.84, 0.85, 0.93]}, "highest_power_factor_over_relaxation_time_1e10_W_per_m_K2_s": {"300 K": 4.4, "600 K": 12, "900 K": 21}, "doping_at_that_power_factor_per_cm3": {"300 K": 6e+19, "600 K": 2e+20, "900 K": 3e+20}, "seebeck_coefficient_at_that_power_factor_microvolt_per_K": {"300 K": 136, "600 K": 140, "900 K": 144}, "gap_of_these_bands_eV": 1.84}, "structure": {"cell": {"a": 12.214, "b": 5.999, "c": 5.133, "beta": 109.71}, "sites": [["Pb", "4i", 0.2933, 0, 0.8368], ["Ti", "2a", 0, 0, 0], ["Ti", "4h", 0, 0.2591, 0.5], ["O", "4i", 0.0874, 0, 0.3974], ["O", "4i", 0.4022, 0, 0.5365], ["O", "8j", 0.0905, 0.2273, 0.8908]], "relaxed_in": "r²SCAN+rVV10", "starting_structure": "a calculated one, made by putting other elements into a structure from the Materials Project or the Crystallography Open Database and relaxing it with the learned potential PET-OMat"}, "ground_state": {"method": "r²SCAN+rVV10", "program": "dft", "energy_above_hull_meV_per_atom": 39, "magnetic_order": "none"}, "notes_on_the_results": {"notes": ["The bands have a gap of 1.84 eV, against a gap of 1.90 eV without spin–orbit coupling.", "Within 0.3 eV of their top, the valence bands have maxima at the zone-boundary point k = (1, 0, 0) (one valley). Here k is in the reciprocal axes of the conventional cell. Valleys with a barrier of under 15 meV between them count as one.", "The undoped values hang on the gap, and the coefficient above all on the assumption that electrons and holes have the same relaxation time. At 900 K they hold only for a perfect crystal, since a real one's defects can outnumber so few carriers. At 900 K the coefficient can be tens of μV/K off, since the sums count no state over 18 kT from the Fermi level. At 300 and 600 K the gap is too wide for the sums to give them."], "on_the_method": {"known_error": "In our only tests with gaps over 1 eV in r²SCAN, on three oxides and TiCoSb, whose gaps reach 2.2 eV, it fell short of all 14 measured coefficients, typically by a third."}}, "run_times": {"this_property": ["r²SCAN single point, 2 runs (13 atoms): 8 s (60 k-points) and 14 s (240 k-points) on 4 vCPUs (Intel Xeon 6975P-C).", "r²SCAN single point with band energies, 2 runs (13 atoms, 60 k-points): 10 s (bands at 10 k-points) and 32 s (bands at 116 k-points) on 4 vCPUs.", "r²SCAN+SOC single point with band energies, 3 runs (13 atoms, 60 k-points): from 18 s (bands at 49 k-points) to 31 s (bands at 132 k-points) on 16 vCPUs (AMD EPYC), summing to 69 s.", "BoltzTraP2, band interpolation and Boltzmann transport (13 atoms, 9 bands, 213 irreducible k-points): 7 s on 4 vCPUs (Intel Xeon).", "BoltzTraP2, band interpolation and search for valleys (13 atoms, 9 bands, 213 irreducible k-points): 3 s on 4 vCPUs (Intel Xeon).", "Together these used 23 vCPU-minutes."]}}